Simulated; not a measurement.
{"material": "amorphous La₀.₅Ti₀.₅O₁.₀₇N₀.₄₆ on GaN", "family": "amorphous insulators on GaN and silicon carbide", "design": {"channel": "GaN", "host": "La", "guest": "Ti", "share": 0.5, "nitrogen": 0.3}, "what": "one periodic stack of amorphous La₀.₅Ti₀.₅O₁.₀₇N₀.₄₆ and GaN(0001), with two interfaces", "formula": "Ga120La21Ti21H18N141O51", "method": "Quenched from the melt with the learned potential PET-MAD, and partly relaxed in r²SCAN with the channel's inner planes held. The barriers use this stack's line-up, HSE06 edges for the channel, and dielectric-dependent PBE0 edges for the vibrating glass. The channel is two mirrored halves, whose backs are capped with hydrogen and face each other across a gap.", "check_against_measurements": {"summary": "Barriers for holes were compared with 18 photoemission values from three groups, mostly of simple oxides on GaN. A change of insulator within one group's values was 0.63 eV off, against 1.03 eV for predicting no change, but among the metal oxides alone it was hardly better than predicting no change. Barriers for electrons failed the same check (1.6 eV off, no better than no change), and oxynitrides, the interface's own dipole and the other properties are unchecked.", "properties": {"barrier for holes": {"bar": "missed, with an error in a change of 0.63 eV, where 0.5 was allowed and predicting no change gives 1.03", "least_change_taken_as_resolved": "0.65 eV"}}, "failed": {"barrier for electrons": "an error in a change of 1.63 eV, against a bar of 0.50 and 1.60 for predicting no change"}}, "known_limit": "Against 12 measured cases on GaN and SiC, ten of this method's conduction edges were within about 0.8 eV, as often high as low. MgO's was about 3 eV too low, and that of an oxide of Al and Ti 1.5 eV too high. So a change in the barrier for electrons between insulators was no better than predicting none.", "caveats": ["By our own rule, a cell is partly crystallised if its cations' strongest Bragg peak is over half a perfect crystal's. Glassy ones have 0.15 to 0.4 of it, and some lie between.", "The hybrid's gaps of these glasses can miss those of real films by about 2 eV either way. Silica's is 9.9 eV against a measured 8.9 (Afanas'ev and Stesmans, 2000), and MgO's barriers on GaN are 2.3 eV for holes and 0.1 for electrons, against a measured 1.2 and 2.8 (Supardan and colleagues, 2019)."], "against_photoemission": "This very pair wasn't compared. In the check's La₂O₃ on GaN, the barrier for holes is 0.97 eV below one group's measured value. In the check's TiO₂ on GaN, the insulator's conduction edge over the channel's valence edge is 0.53 eV above one group's measured value, and the barrier for holes is 0.34 eV above one group's measured value. Nitrogen moves the valence edge, and this design may miss by another amount.", "quench_ps": 13.8, "partly_crystallised": false, "strongest_bragg_peak_of_the_cations": 0.265, "barriers_ev": {"electrons": 0.936, "holes": -0.275}, "r2scan_gap_at_one_k_point_ev": 1.252, "largest_force_left_ev_angstrom": 0.379, "structure_from_learned_potential": {"lattice_angstrom": [[9.567, 5.524, 0.0], [-9.567, 5.524, 0.0], [0.0, 0.0, 47.316]], "sites_fractional": [["Ga", 0.0005, 0.5031, 0.5933], ["Ga", 0.1614, 0.8266, 0.5863], ["Ga", 0.9973, 0.9997, 0.5922], ["Ga", 0.1715, 0.3395, 0.5959], ["Ga", 0.3466, 0.669, 0.5947], ["Ga", 0.327, 0.1647, 0.5941], ["Ga", 0.5145, 0.4934, 0.5894], ["Ga", 0.6724, 0.833, 0.5921], ["Ga", 0.4997, 0.0005, 0.5943], ["Ga", 0.663, 0.3469, 0.5918], ["Ga", 0.8099, 0.6423, 0.5932], ["Ga", 0.8338, 0.1685, 0.5958], ["N", 0.1746, 0.6657, 0.5799], ["N", 0.3295, 0.9975, 0.5809], ["N", 0.1648, 0.1677, 0.5797], ["N", 0.3421, 0.4995, 0.5804], ["N", 0.5046, 0.8379, 0.5796], ["N", 0.4887, 0.318, 0.5768], ["N", 0.6669, 0.6698, 0.5763], ["N", 0.8349, 0.0048, 0.5791], ["N", 0.666, 0.1733, 0.5819], ["N", 0.8377, 0.498, 0.577], ["N", 0.9892, 0.8223, 0.5819], ["N", 0.0015, 0.3348, 0.5815], ["Ga", 0.1678, 0.6643, 0.5377], ["Ga", 0.3353, 0.0021, 0.5379], ["Ga", 0.1673, 0.1682, 0.5385], ["Ga", 0.334, 0.4995, 0.5387], ["Ga", 0.5005, 0.8336, 0.5384], ["Ga", 0.4986, 0.3311, 0.5365], ["Ga", 0.6668, 0.6677, 0.5364], ["Ga", 0.8331, 0.0011, 0.5381], ["Ga", 0.6675, 0.1681, 0.5392], ["Ga", 0.8341, 0.4998, 0.537], ["Ga", 0.9963, 0.8317, 0.538], ["Ga", 0.9999, 0.3326, 0.5393], ["N", 0.0, 0.5, 0.5246], ["N", 0.1667, 0.8333, 0.5246], ["N", 0.0, 0.0, 0.5246], ["N", 0.1667, 0.3333, 0.5246], ["N", 0.3333, 0.6667, 0.5246], ["N", 0.3333, 0.1667, 0.5246], ["N", 0.5, 0.5, 0.5246], ["N", 0.6667, 0.8333, 0.5246], ["N", 0.5, 0.0, 0.5246], ["N", 0.6667, 0.3333, 0.5246], ["N", 0.8333, 0.6667, 0.5246], ["N", 0.8333, 0.1667, 0.5246], ["Ga", 0.0, 0.5, 0.4832], ["Ga", 0.1667, 0.8333, 0.4832], ["Ga", 0.0, 0.0, 0.4832], ["Ga", 0.1667, 0.3333, 0.4832], ["Ga", 0.3333, 0.6667, 0.4832], ["Ga", 0.3333, 0.1667, 0.4832], ["Ga", 0.5, 0.5, 0.4832], ["Ga", 0.6667, 0.8333, 0.4832], ["Ga", 0.5, 0.0, 0.4832], ["Ga", 0.6667, 0.3333, 0.4832], ["Ga", 0.8333, 0.6667, 0.4832], ["Ga", 0.8333, 0.1667, 0.4832], ["N", 0.1667, 0.6667, 0.4697], ["N", 0.3333, 1.0, 0.4697], ["N", 0.1667, 0.1667, 0.4697], ["N", 0.3333, 0.5, 0.4697], ["N", 0.5, 0.8333, 0.4697], ["N", 0.5, 0.3333, 0.4697], ["N", 0.6667, 0.6667, 0.4697], ["N", 0.8333, 1.0, 0.4697], ["N", 0.6667, 0.1667, 0.4697], ["N", 0.8333, 0.5, 0.4697], ["N", 0.0, 0.8333, 0.4697], ["N", 1.0, 0.3333, 0.4697], ["Ga", 0.1667, 0.6667, 0.4283], ["Ga", 0.3333, 1.0, 0.4283], ["Ga", 0.1667, 0.1667, 0.4283], ["Ga", 0.3333, 0.5, 0.4283], ["Ga", 0.5, 0.8333, 0.4283], ["Ga", 0.5, 0.3333, 0.4283], ["Ga", 0.6667, 0.6667, 0.4283], ["Ga", 0.8333, 1.0, 0.4283], ["Ga", 0.6667, 0.1667, 0.4283], ["Ga", 0.8333, 0.5, 0.4283], ["Ga", 0.0, 0.8333, 0.4283], ["Ga", 1.0, 0.3333, 0.4283], ["N", 0.0, 0.5, 0.4148], ["N", 0.1667, 0.8333, 0.4148], ["N", 0.0, 0.0, 0.4148], ["N", 0.1667, 0.3333, 0.4148], ["N", 0.3333, 0.6667, 0.4148], ["N", 0.3333, 0.1667, 0.4148], ["N", 0.5, 0.5, 0.4148], ["N", 0.6667, 0.8333, 0.4148], ["N", 0.5, 0.0, 0.4148], ["N", 0.6667, 0.3333, 0.4148], ["N", 0.8333, 0.6667, 0.4148], ["N", 0.8333, 0.1667, 0.4148], ["Ga", 0.0, 0.5, 0.3734], ["Ga", 0.1667, 0.8333, 0.3734], ["Ga", 0.0, 0.0, 0.3734], ["Ga", 0.1667, 0.3333, 0.3734], ["Ga", 0.3333, 0.6667, 0.3734], ["Ga", 0.3333, 0.1667, 0.3734], ["Ga", 0.5, 0.5, 0.3734], ["Ga", 0.6667, 0.8333, 0.3734], ["Ga", 0.5, 0.0, 0.3734], ["Ga", 0.6667, 0.3333, 0.3734], ["Ga", 0.8333, 0.6667, 0.3734], ["Ga", 0.8333, 0.1667, 0.3734], ["N", 0.1667, 0.6667, 0.3599], ["N", 0.3333, 1.0, 0.3599], ["N", 0.1667, 0.1667, 0.3599], ["N", 0.3333, 0.5, 0.3599], ["N", 0.5, 0.8333, 0.3599], ["N", 0.5, 0.3333, 0.3599], ["N", 0.6667, 0.6667, 0.3599], ["N", 0.8333, 1.0, 0.3599], ["N", 0.6667, 0.1667, 0.3599], ["N", 0.8333, 0.5, 0.3599], ["N", 0.0, 0.8333, 0.3599], ["N", 1.0, 0.3333, 0.3599], ["H", 0.3333, 1.0, 0.3383], ["H", 0.1667, 0.1667, 0.3383], ["H", 0.3333, 0.5, 0.3383], ["H", 0.5, 0.8333, 0.3383], ["H", 0.6667, 0.6667, 0.3383], ["H", 0.6667, 0.1667, 0.3383], ["H", 0.8333, 0.5, 0.3383], ["H", 0.0, 0.8333, 0.3383], ["H", 1.0, 0.3333, 0.3383], ["Ga", 0.005, 0.4964, 0.9993], ["Ga", 0.1763, 0.8349, 0.9991], ["Ga", 0.0064, 0.9967, 0.9986], ["Ga", 0.168, 0.3378, 0.0028], ["Ga", 0.3532, 0.6639, 0.9996], ["Ga", 0.3359, 0.1772, 0.9982], ["Ga", 0.5068, 0.5175, 0.0015], ["Ga", 0.6489, 0.815, 0.0039], ["Ga", 0.5012, 0.0069, 0.0008], ["Ga", 0.67, 0.3379, 0.0005], ["Ga", 0.8464, 0.6703, 0.0006], ["Ga", 0.8344, 0.1614, 0.0008], ["N", 0.1772, 0.6643, 0.0105], ["N", 0.3344, 0.0076, 0.0129], ["N", 0.1659, 0.1677, 0.0129], ["N", 0.3345, 0.4968, 0.0166], ["N", 0.4982, 0.8416, 0.0152], ["N", 0.5033, 0.3425, 0.013], ["N", 0.6814, 0.6675, 0.0158], ["N", 0.8296, 0.9883, 0.0115], ["N", 0.671, 0.1697, 0.0134], ["N", 0.841, 0.5014, 0.0134], ["N", 0.0106, 0.8348, 0.014], ["N", 0.997, 0.3298, 0.0147], ["Ga", 0.1682, 0.6663, 0.0538], ["Ga", 0.333, 0.0011, 0.0545], ["Ga", 0.167, 0.1665, 0.0546], ["Ga", 0.3335, 0.4998, 0.0565], ["Ga", 0.4989, 0.8346, 0.056], ["Ga", 0.4999, 0.3344, 0.0546], ["Ga", 0.6688, 0.666, 0.0563], ["Ga", 0.8337, 0.9985, 0.0544], ["Ga", 0.6673, 0.167, 0.0549], ["Ga", 0.8343, 0.5002, 0.0549], ["Ga", 0.0014, 0.8336, 0.0549], ["Ga", 0.9995, 0.3334, 0.0555], ["N", 0.0, 0.5, 0.0684], ["N", 0.1667, 0.8333, 0.0684], ["N", 0.0, 0.0, 0.0684], ["N", 0.1667, 0.3333, 0.0684], ["N", 0.3333, 0.6667, 0.0684], ["N", 0.3333, 0.1667, 0.0684], ["N", 0.5, 0.5, 0.0684], ["N", 0.6667, 0.8333, 0.0684], ["N", 0.5, 0.0, 0.0684], ["N", 0.6667, 0.3333, 0.0684], ["N", 0.8333, 0.6667, 0.0684], ["N", 0.8333, 0.1667, 0.0684], ["Ga", 0.0, 0.5, 0.1098], ["Ga", 0.1667, 0.8333, 0.1098], ["Ga", 0.0, 0.0, 0.1098], ["Ga", 0.1667, 0.3333, 0.1098], ["Ga", 0.3333, 0.6667, 0.1098], ["Ga", 0.3333, 0.1667, 0.1098], ["Ga", 0.5, 0.5, 0.1098], ["Ga", 0.6667, 0.8333, 0.1098], ["Ga", 0.5, 0.0, 0.1098], ["Ga", 0.6667, 0.3333, 0.1098], ["Ga", 0.8333, 0.6667, 0.1098], ["Ga", 0.8333, 0.1667, 0.1098], ["N", 0.1667, 0.6667, 0.1233], ["N", 0.3333, 1.0, 0.1233], ["N", 0.1667, 0.1667, 0.1233], ["N", 0.3333, 0.5, 0.1233], ["N", 0.5, 0.8333, 0.1233], ["N", 0.5, 0.3333, 0.1233], ["N", 0.6667, 0.6667, 0.1233], ["N", 0.8333, 1.0, 0.1233], ["N", 0.6667, 0.1667, 0.1233], ["N", 0.8333, 0.5, 0.1233], ["N", 0.0, 0.8333, 0.1233], ["N", 1.0, 0.3333, 0.1233], ["Ga", 0.1667, 0.6667, 0.1647], ["Ga", 0.3333, 1.0, 0.1647], ["Ga", 0.1667, 0.1667, 0.1647], ["Ga", 0.3333, 0.5, 0.1647], ["Ga", 0.5, 0.8333, 0.1647], ["Ga", 0.5, 0.3333, 0.1647], ["Ga", 0.6667, 0.6667, 0.1647], ["Ga", 0.8333, 1.0, 0.1647], ["Ga", 0.6667, 0.1667, 0.1647], ["Ga", 0.8333, 0.5, 0.1647], ["Ga", 0.0, 0.8333, 0.1647], ["Ga", 1.0, 0.3333, 0.1647], ["N", 0.0, 0.5, 0.1782], ["N", 0.1667, 0.8333, 0.1782], ["N", 0.0, 0.0, 0.1782], ["N", 0.1667, 0.3333, 0.1782], ["N", 0.3333, 0.6667, 0.1782], ["N", 0.3333, 0.1667, 0.1782], ["N", 0.5, 0.5, 0.1782], ["N", 0.6667, 0.8333, 0.1782], ["N", 0.5, 0.0, 0.1782], ["N", 0.6667, 0.3333, 0.1782], ["N", 0.8333, 0.6667, 0.1782], ["N", 0.8333, 0.1667, 0.1782], ["Ga", 0.0, 0.5, 0.2196], ["Ga", 0.1667, 0.8333, 0.2196], ["Ga", 0.0, 0.0, 0.2196], ["Ga", 0.1667, 0.3333, 0.2196], ["Ga", 0.3333, 0.6667, 0.2196], ["Ga", 0.3333, 0.1667, 0.2196], ["Ga", 0.5, 0.5, 0.2196], ["Ga", 0.6667, 0.8333, 0.2196], ["Ga", 0.5, 0.0, 0.2196], ["Ga", 0.6667, 0.3333, 0.2196], ["Ga", 0.8333, 0.6667, 0.2196], ["Ga", 0.8333, 0.1667, 0.2196], ["N", 0.1667, 0.6667, 0.2331], ["N", 0.3333, 1.0, 0.2331], ["N", 0.1667, 0.1667, 0.2331], ["N", 0.3333, 0.5, 0.2331], ["N", 0.5, 0.8333, 0.2331], ["N", 0.5, 0.3333, 0.2331], ["N", 0.6667, 0.6667, 0.2331], ["N", 0.8333, 1.0, 0.2331], ["N", 0.6667, 0.1667, 0.2331], ["N", 0.8333, 0.5, 0.2331], ["N", 0.0, 0.8333, 0.2331], ["N", 1.0, 0.3333, 0.2331], ["H", 0.3333, 1.0, 0.2546], ["H", 0.1667, 0.1667, 0.2546], ["H", 0.3333, 0.5, 0.2546], ["H", 0.5, 0.8333, 0.2546], ["H", 0.6667, 0.6667, 0.2546], ["H", 0.6667, 0.1667, 0.2546], ["H", 0.8333, 0.5, 0.2546], ["H", 0.0, 0.8333, 0.2546], ["H", 1.0, 0.3333, 0.2546], ["O", 0.3649, 0.6604, 0.6332], ["O", 0.8357, 0.4828, 0.9077], ["O", 0.3214, 0.1714, 0.6342], ["N", 0.1588, 0.3989, 0.8031], ["O", 0.0632, 0.0964, 0.7549], ["La", 0.1599, 0.5466, 0.6617], ["O", 0.6126, 0.3849, 0.8697], ["Ti", 0.9252, 0.9118, 0.757], ["O", 0.9087, 0.8634, 0.9101], ["O", 0.5961, 0.6897, 0.8635], ["N", 0.6772, 0.9403, 0.6824], ["O", 0.4305, 0.2681, 0.6966], ["O", 0.9987, 0.8809, 0.7918], ["Ti", 0.0377, 0.4361, 0.8273], ["O", 0.9433, 0.4117, 0.6815], ["O", 0.758, 0.0276, 0.87], ["Ti", 0.6853, 0.0031, 0.7665], ["Ti", 0.6041, 0.7979, 0.7106], ["Ti", 0.1794, 0.1263, 0.9366], ["O", 0.1845, 0.68, 0.706], ["O", 0.7982, 0.1496, 0.7953], ["N", 0.5264, 0.0201, 0.7829], ["N", 0.3512, 0.2069, 0.9572], ["Ti", 0.6319, 0.5488, 0.8834], ["O", 0.1994, 0.062, 0.9034], ["Ti", 0.7883, 0.6581, 0.7207], ["O", 0.1256, 0.2488, 0.9223], ["Ti", 0.002, 0.3059, 0.9437], ["La", 0.7365, 0.8158, 0.9423], ["O", 0.8385, 0.3394, 0.8315], ["La", 0.3643, 0.8682, 0.8241], ["O", 0.0961, 0.6247, 0.8309], ["O", 0.0722, 0.1391, 0.6819], ["N", 0.7884, 0.6357, 0.6824], ["O", 0.8708, 0.158, 0.962], ["N", 0.8729, 0.6777, 0.9594], ["Ti", 0.3973, 0.8993, 0.7528], ["La", 0.2248, 0.1429, 0.7968], ["O", 0.0095, 0.4866, 0.7602], ["O", 0.9881, 0.9457, 0.8532], ["O", 0.2898, 0.0307, 0.8263], ["Ti", 0.3379, 0.5366, 0.7893], ["N", 0.776, 0.9075, 0.7784], ["La", 0.7303, 0.2534, 0.8775], ["Ti", 0.5079, 0.1857, 0.9452], ["N", 0.3295, 0.5615, 0.7519], ["N", 0.3513, 0.9869, 0.725], ["O", 0.6388, 0.5951, 0.9203], ["O", 0.4052, 0.6837, 0.8139], ["Ti", 0.176, 0.5759, 0.739], ["O", 0.5691, 0.13, 0.8402], ["O", 0.5797, 0.8445, 0.9165], ["La", 0.3978, 0.0732, 0.6714], ["Ti", 0.6693, 0.1955, 0.8078], ["La", 0.5656, 0.2353, 0.7319], ["O", 0.745, 0.6054, 0.796], ["O", 0.4929, 0.0252, 0.9615], ["Ti", 0.032, 0.8207, 0.9407], ["O", 0.4545, 0.4646, 0.8034], ["O", 0.5386, 0.863, 0.7411], ["O", 0.9693, 0.4607, 0.959], ["La", 0.374, 0.4961, 0.933], ["N", 0.0339, 0.9802, 0.9586], ["N", 0.6648, 0.3412, 0.9601], ["N", 0.1782, 0.3481, 0.6363], ["N", 0.5094, 0.6671, 0.9735], ["O", 0.4248, 0.435, 0.8886], ["O", 0.4998, 0.9887, 0.6337], ["O", 0.9335, 0.305, 0.9087], ["O", 0.6441, 0.3228, 0.7866], ["La", 0.5335, 0.5996, 0.6509], ["O", 0.2348, 0.24, 0.8459], ["La", 0.9963, 0.2699, 0.7636], ["Ti", 0.5902, 0.4531, 0.7803], ["O", 0.1432, 0.8973, 0.6832], ["La", 0.9935, 0.6637, 0.7839], ["La", 0.3703, 0.8593, 0.9205], ["O", 0.0233, 0.018, 0.6308], ["Ti", 0.1585, 0.8298, 0.7172], ["N", 0.4869, 0.6193, 0.6969], ["La", 0.3399, 0.3875, 0.7201], ["La", 0.0226, 0.1613, 0.8752], ["Ti", 0.6534, 0.962, 0.645], ["La", 0.0695, 0.5567, 0.8904], ["O", 0.4057, 0.2904, 0.7615], ["N", 0.6553, 0.4905, 0.6193], ["N", 0.9777, 0.7648, 0.737], ["Ti", 0.973, 0.8209, 0.8794], ["O", 0.0933, 0.7794, 0.9032], ["O", 0.6505, 0.2202, 0.6876], ["N", 0.0965, 0.4007, 0.8606], ["O", 0.2625, 0.611, 0.9169], ["O", 0.8059, 0.1381, 0.6353], ["Ti", 0.1601, 0.1837, 0.6478], ["La", 0.8707, 0.1939, 0.6915], ["La", 0.3814, 0.1765, 0.8669], ["O", 0.8257, 0.6681, 0.8656], ["O", 0.1828, 0.8275, 0.9591], ["La", 0.7859, 0.8024, 0.8211], ["O", 0.1167, 0.3887, 0.7205], ["N", 0.6922, 0.8246, 0.6318], ["Ti", 0.8234, 0.492, 0.9447], ["N", 0.2244, 0.7557, 0.7627], ["O", 0.9933, 0.5422, 0.6307], ["N", 0.4335, 0.8537, 0.8716], ["O", 0.6505, 0.4966, 0.7422], ["O", 0.5119, 0.1404, 0.9084], ["La", 0.779, 0.4396, 0.6598], ["Ti", 0.5971, 0.8576, 0.8776], ["La", 0.3418, 0.4902, 0.8492], ["O", 0.7755, 0.1407, 0.7391], ["O", 0.174, 0.3947, 0.9657], ["N", 0.7808, 0.8245, 0.7235], ["La", 0.9115, 0.884, 0.6717]]}, "structure_after_r2scan": {"lattice_angstrom": [[9.567, 5.524, 0.0], [-9.567, 5.524, 0.0], [0.0, 0.0, 47.316]], "sites_fractional": [["Ga", 0.0008, 0.5074, 0.5935], ["Ga", 0.1597, 0.8243, 0.5877], ["Ga", 0.9985, 0.0026, 0.593], ["Ga", 0.1731, 0.3393, 0.5963], ["Ga", 0.3454, 0.6698, 0.5942], ["Ga", 0.3257, 0.1633, 0.5937], ["Ga", 0.5148, 0.4939, 0.5899], ["Ga", 0.6719, 0.8311, 0.5934], ["Ga", 0.4957, 0.0004, 0.5928], ["Ga", 0.6618, 0.3459, 0.5918], ["Ga", 0.8105, 0.6428, 0.5937], ["Ga", 0.8299, 0.165, 0.5963], ["N", 0.1749, 0.6661, 0.579], ["N", 0.3258, 0.9959, 0.5799], ["N", 0.1643, 0.1684, 0.5794], ["N", 0.3427, 0.5003, 0.5803], ["N", 0.5054, 0.8385, 0.5794], ["N", 0.4882, 0.3182, 0.5766], ["N", 0.6674, 0.6702, 0.5765], ["N", 0.8341, 0.0036, 0.5796], ["N", 0.6651, 0.1728, 0.5815], ["N", 0.8363, 0.4977, 0.577], ["N", 0.9896, 0.8244, 0.5822], ["N", 0.0004, 0.3351, 0.5825], ["Ga", 0.168, 0.665, 0.5377], ["Ga", 0.3339, 0.0014, 0.5379], ["Ga", 0.167, 0.1681, 0.5387], ["Ga", 0.3342, 0.4995, 0.5389], ["Ga", 0.5009, 0.8335, 0.5386], ["Ga", 0.4984, 0.3312, 0.5367], ["Ga", 0.667, 0.668, 0.5368], ["Ga", 0.8328, 0.0008, 0.5387], ["Ga", 0.6676, 0.1683, 0.5393], ["Ga", 0.834, 0.4999, 0.5371], ["Ga", 0.9963, 0.8319, 0.5386], ["Ga", 0.9996, 0.3326, 0.54], ["N", 0.0, 0.5, 0.5246], ["N", 0.1667, 0.8333, 0.5246], ["N", 0.0, 0.0, 0.5246], ["N", 0.1667, 0.3333, 0.5246], ["N", 0.3333, 0.6667, 0.5246], ["N", 0.3333, 0.1667, 0.5246], ["N", 0.5, 0.5, 0.5246], ["N", 0.6667, 0.8333, 0.5246], ["N", 0.5, 0.0, 0.5246], ["N", 0.6667, 0.3333, 0.5246], ["N", 0.8333, 0.6667, 0.5246], ["N", 0.8333, 0.1667, 0.5246], ["Ga", 0.0, 0.5, 0.4832], ["Ga", 0.1667, 0.8333, 0.4832], ["Ga", 0.0, 0.0, 0.4832], ["Ga", 0.1667, 0.3333, 0.4832], ["Ga", 0.3333, 0.6667, 0.4832], ["Ga", 0.3333, 0.1667, 0.4832], ["Ga", 0.5, 0.5, 0.4832], ["Ga", 0.6667, 0.8333, 0.4832], ["Ga", 0.5, 0.0, 0.4832], ["Ga", 0.6667, 0.3333, 0.4832], ["Ga", 0.8333, 0.6667, 0.4832], ["Ga", 0.8333, 0.1667, 0.4832], ["N", 0.1667, 0.6667, 0.4697], ["N", 0.3333, 1.0, 0.4697], ["N", 0.1667, 0.1667, 0.4697], ["N", 0.3333, 0.5, 0.4697], ["N", 0.5, 0.8333, 0.4697], ["N", 0.5, 0.3333, 0.4697], ["N", 0.6667, 0.6667, 0.4697], ["N", 0.8333, 1.0, 0.4697], ["N", 0.6667, 0.1667, 0.4697], ["N", 0.8333, 0.5, 0.4697], ["N", 0.0, 0.8333, 0.4697], ["N", 1.0, 0.3333, 0.4697], ["Ga", 0.1667, 0.6667, 0.4283], ["Ga", 0.3333, 1.0, 0.4283], ["Ga", 0.1667, 0.1667, 0.4283], ["Ga", 0.3333, 0.5, 0.4283], ["Ga", 0.5, 0.8333, 0.4283], ["Ga", 0.5, 0.3333, 0.4283], ["Ga", 0.6667, 0.6667, 0.4283], ["Ga", 0.8333, 1.0, 0.4283], ["Ga", 0.6667, 0.1667, 0.4283], ["Ga", 0.8333, 0.5, 0.4283], ["Ga", 0.0, 0.8333, 0.4283], ["Ga", 1.0, 0.3333, 0.4283], ["N", 0.0, 0.5, 0.4148], ["N", 0.1667, 0.8333, 0.4148], ["N", 0.0, 0.0, 0.4148], ["N", 0.1667, 0.3333, 0.4148], ["N", 0.3333, 0.6667, 0.4148], ["N", 0.3333, 0.1667, 0.4148], ["N", 0.5, 0.5, 0.4148], ["N", 0.6667, 0.8333, 0.4148], ["N", 0.5, 0.0, 0.4148], ["N", 0.6667, 0.3333, 0.4148], ["N", 0.8333, 0.6667, 0.4148], ["N", 0.8333, 0.1667, 0.4148], ["Ga", 0.0, 0.5, 0.3734], ["Ga", 0.1667, 0.8333, 0.3734], ["Ga", 0.0, 0.0, 0.3734], ["Ga", 0.1667, 0.3333, 0.3734], ["Ga", 0.3333, 0.6667, 0.3734], ["Ga", 0.3333, 0.1667, 0.3734], ["Ga", 0.5, 0.5, 0.3734], ["Ga", 0.6667, 0.8333, 0.3734], ["Ga", 0.5, 0.0, 0.3734], ["Ga", 0.6667, 0.3333, 0.3734], ["Ga", 0.8333, 0.6667, 0.3734], ["Ga", 0.8333, 0.1667, 0.3734], ["N", 0.1667, 0.6667, 0.3599], ["N", 0.3333, 1.0, 0.3599], ["N", 0.1667, 0.1667, 0.3599], ["N", 0.3333, 0.5, 0.3599], ["N", 0.5, 0.8333, 0.3599], ["N", 0.5, 0.3333, 0.3599], ["N", 0.6667, 0.6667, 0.3599], ["N", 0.8333, 1.0, 0.3599], ["N", 0.6667, 0.1667, 0.3599], ["N", 0.8333, 0.5, 0.3599], ["N", 0.0, 0.8333, 0.3599], ["N", 1.0, 0.3333, 0.3599], ["H", 0.3333, 1.0, 0.3383], ["H", 0.1667, 0.1667, 0.3383], ["H", 0.3333, 0.5, 0.3383], ["H", 0.5, 0.8333, 0.3383], ["H", 0.6667, 0.6667, 0.3383], ["H", 0.6667, 0.1667, 0.3383], ["H", 0.8333, 0.5, 0.3383], ["H", 0.0, 0.8333, 0.3383], ["H", 1.0, 0.3333, 0.3383], ["Ga", 0.003, 0.4955, 0.9984], ["Ga", 0.1739, 0.8349, 0.9984], ["Ga", 0.0042, 0.9966, 0.9983], ["Ga", 0.1655, 0.3371, 0.0025], ["Ga", 0.3521, 0.6646, 0.9991], ["Ga", 0.3335, 0.1779, 0.9981], ["Ga", 0.5047, 0.517, 0.0013], ["Ga", 0.6469, 0.8146, 0.0038], ["Ga", 0.4987, 0.0075, 0.0003], ["Ga", 0.6672, 0.3377, 0.0006], ["Ga", 0.8444, 0.6707, 0.9996], ["Ga", 0.8315, 0.16, 0.0006], ["N", 0.1753, 0.6642, 0.0102], ["N", 0.3323, 0.0075, 0.0128], ["N", 0.1637, 0.1675, 0.0132], ["N", 0.3322, 0.4969, 0.0163], ["N", 0.4965, 0.8423, 0.0151], ["N", 0.5012, 0.3424, 0.0132], ["N", 0.6794, 0.667, 0.0157], ["N", 0.8277, 0.9878, 0.0118], ["N", 0.6687, 0.1693, 0.0133], ["N", 0.84, 0.5018, 0.0131], ["N", 0.0087, 0.8343, 0.0138], ["N", 0.9945, 0.3295, 0.0144], ["Ga", 0.168, 0.6663, 0.0534], ["Ga", 0.3325, 0.001, 0.0542], ["Ga", 0.1667, 0.1665, 0.0545], ["Ga", 0.3331, 0.4996, 0.0562], ["Ga", 0.4986, 0.8348, 0.0558], ["Ga", 0.4995, 0.3344, 0.0545], ["Ga", 0.6688, 0.6659, 0.0561], ["Ga", 0.8334, 0.9983, 0.0543], ["Ga", 0.6669, 0.1669, 0.0547], ["Ga", 0.8344, 0.5006, 0.0544], ["Ga", 0.0011, 0.8334, 0.0546], ["Ga", 0.9992, 0.3335, 0.0552], ["N", 0.0, 0.5, 0.0684], ["N", 0.1667, 0.8333, 0.0684], ["N", 0.0, 0.0, 0.0684], ["N", 0.1667, 0.3333, 0.0684], ["N", 0.3333, 0.6667, 0.0684], ["N", 0.3333, 0.1667, 0.0684], ["N", 0.5, 0.5, 0.0684], ["N", 0.6667, 0.8333, 0.0684], ["N", 0.5, 0.0, 0.0684], ["N", 0.6667, 0.3333, 0.0684], ["N", 0.8333, 0.6667, 0.0684], ["N", 0.8333, 0.1667, 0.0684], ["Ga", 0.0, 0.5, 0.1098], ["Ga", 0.1667, 0.8333, 0.1098], ["Ga", 0.0, 0.0, 0.1098], ["Ga", 0.1667, 0.3333, 0.1098], ["Ga", 0.3333, 0.6667, 0.1098], ["Ga", 0.3333, 0.1667, 0.1098], ["Ga", 0.5, 0.5, 0.1098], ["Ga", 0.6667, 0.8333, 0.1098], ["Ga", 0.5, 0.0, 0.1098], ["Ga", 0.6667, 0.3333, 0.1098], ["Ga", 0.8333, 0.6667, 0.1098], ["Ga", 0.8333, 0.1667, 0.1098], ["N", 0.1667, 0.6667, 0.1233], ["N", 0.3333, 1.0, 0.1233], ["N", 0.1667, 0.1667, 0.1233], ["N", 0.3333, 0.5, 0.1233], ["N", 0.5, 0.8333, 0.1233], ["N", 0.5, 0.3333, 0.1233], ["N", 0.6667, 0.6667, 0.1233], ["N", 0.8333, 1.0, 0.1233], ["N", 0.6667, 0.1667, 0.1233], ["N", 0.8333, 0.5, 0.1233], ["N", 0.0, 0.8333, 0.1233], ["N", 1.0, 0.3333, 0.1233], ["Ga", 0.1667, 0.6667, 0.1647], ["Ga", 0.3333, 1.0, 0.1647], ["Ga", 0.1667, 0.1667, 0.1647], ["Ga", 0.3333, 0.5, 0.1647], ["Ga", 0.5, 0.8333, 0.1647], ["Ga", 0.5, 0.3333, 0.1647], ["Ga", 0.6667, 0.6667, 0.1647], ["Ga", 0.8333, 1.0, 0.1647], ["Ga", 0.6667, 0.1667, 0.1647], ["Ga", 0.8333, 0.5, 0.1647], ["Ga", 0.0, 0.8333, 0.1647], ["Ga", 1.0, 0.3333, 0.1647], ["N", 0.0, 0.5, 0.1782], ["N", 0.1667, 0.8333, 0.1782], ["N", 0.0, 0.0, 0.1782], ["N", 0.1667, 0.3333, 0.1782], ["N", 0.3333, 0.6667, 0.1782], ["N", 0.3333, 0.1667, 0.1782], ["N", 0.5, 0.5, 0.1782], ["N", 0.6667, 0.8333, 0.1782], ["N", 0.5, 0.0, 0.1782], ["N", 0.6667, 0.3333, 0.1782], ["N", 0.8333, 0.6667, 0.1782], ["N", 0.8333, 0.1667, 0.1782], ["Ga", 0.0, 0.5, 0.2196], ["Ga", 0.1667, 0.8333, 0.2196], ["Ga", 0.0, 0.0, 0.2196], ["Ga", 0.1667, 0.3333, 0.2196], ["Ga", 0.3333, 0.6667, 0.2196], ["Ga", 0.3333, 0.1667, 0.2196], ["Ga", 0.5, 0.5, 0.2196], ["Ga", 0.6667, 0.8333, 0.2196], ["Ga", 0.5, 0.0, 0.2196], ["Ga", 0.6667, 0.3333, 0.2196], ["Ga", 0.8333, 0.6667, 0.2196], ["Ga", 0.8333, 0.1667, 0.2196], ["N", 0.1667, 0.6667, 0.2331], ["N", 0.3333, 1.0, 0.2331], ["N", 0.1667, 0.1667, 0.2331], ["N", 0.3333, 0.5, 0.2331], ["N", 0.5, 0.8333, 0.2331], ["N", 0.5, 0.3333, 0.2331], ["N", 0.6667, 0.6667, 0.2331], ["N", 0.8333, 1.0, 0.2331], ["N", 0.6667, 0.1667, 0.2331], ["N", 0.8333, 0.5, 0.2331], ["N", 0.0, 0.8333, 0.2331], ["N", 1.0, 0.3333, 0.2331], ["H", 0.3333, 1.0, 0.2546], ["H", 0.1667, 0.1667, 0.2546], ["H", 0.3333, 0.5, 0.2546], ["H", 0.5, 0.8333, 0.2546], ["H", 0.6667, 0.6667, 0.2546], ["H", 0.6667, 0.1667, 0.2546], ["H", 0.8333, 0.5, 0.2546], ["H", 0.0, 0.8333, 0.2546], ["H", 1.0, 0.3333, 0.2546], ["O", 0.3579, 0.6645, 0.6325], ["O", 0.8206, 0.4775, 0.9086], ["O", 0.3184, 0.1632, 0.633], ["N", 0.1225, 0.4021, 0.8037], ["O", 0.0476, 0.1204, 0.7524], ["La", 0.1541, 0.5471, 0.6603], ["O", 0.6004, 0.3941, 0.8684], ["Ti", 0.9111, 0.932, 0.7546], ["O", 0.9036, 0.8743, 0.9094], ["O", 0.5815, 0.6967, 0.861], ["N", 0.6262, 0.9441, 0.682], ["O", 0.3797, 0.2563, 0.6931], ["O", 0.9842, 0.8987, 0.7893], ["Ti", 0.017, 0.455, 0.8282], ["O", 0.928, 0.3889, 0.6696], ["O", 0.7442, 0.0303, 0.8658], ["Ti", 0.656, 0.0026, 0.7662], ["Ti", 0.5733, 0.8033, 0.7101], ["Ti", 0.1732, 0.1291, 0.937], ["O", 0.1376, 0.6683, 0.7027], ["O", 0.7569, 0.1468, 0.7953], ["N", 0.4904, 0.0238, 0.7828], ["N", 0.3466, 0.2119, 0.9576], ["Ti", 0.6174, 0.5564, 0.8813], ["O", 0.1996, 0.0533, 0.9065], ["Ti", 0.7619, 0.6715, 0.7202], ["O", 0.114, 0.2444, 0.9204], ["Ti", 0.9914, 0.2951, 0.9434], ["La", 0.7287, 0.82, 0.9408], ["O", 0.8227, 0.3495, 0.831], ["La", 0.3274, 0.8665, 0.8248], ["O", 0.0784, 0.6462, 0.8268], ["O", 0.0656, 0.1491, 0.6833], ["N", 0.7651, 0.642, 0.6824], ["O", 0.8574, 0.1487, 0.9619], ["N", 0.8665, 0.6788, 0.9587], ["Ti", 0.3672, 0.8974, 0.7523], ["La", 0.207, 0.1591, 0.7964], ["O", 0.9631, 0.4859, 0.7573], ["O", 0.9797, 0.9554, 0.8532], ["O", 0.2704, 0.0448, 0.8263], ["Ti", 0.2977, 0.5339, 0.7872], ["N", 0.763, 0.9225, 0.7769], ["La", 0.7189, 0.2605, 0.8749], ["Ti", 0.5009, 0.1875, 0.9448], ["N", 0.2657, 0.5281, 0.7501], ["N", 0.3341, 0.9862, 0.7228], ["O", 0.6277, 0.6031, 0.9185], ["O", 0.3741, 0.6895, 0.8102], ["Ti", 0.1269, 0.5621, 0.7354], ["O", 0.5422, 0.1344, 0.8411], ["O", 0.5792, 0.8609, 0.9149], ["La", 0.3914, 0.0683, 0.6706], ["Ti", 0.6225, 0.1864, 0.8061], ["La", 0.5333, 0.2439, 0.7313], ["O", 0.7149, 0.6149, 0.7965], ["O", 0.4871, 0.0278, 0.9612], ["Ti", 0.0261, 0.8253, 0.94], ["O", 0.4151, 0.4611, 0.801], ["O", 0.5066, 0.853, 0.743], ["O", 0.9655, 0.4584, 0.9583], ["La", 0.3714, 0.4971, 0.9328], ["N", 0.0263, 0.9828, 0.9585], ["N", 0.6571, 0.3427, 0.9606], ["N", 0.1905, 0.3502, 0.6365], ["N", 0.508, 0.6688, 0.9734], ["O", 0.4116, 0.4434, 0.8871], ["O", 0.4822, 0.986, 0.6317], ["O", 0.917, 0.2956, 0.9096], ["O", 0.6097, 0.3264, 0.7867], ["La", 0.5199, 0.5914, 0.6533], ["O", 0.2163, 0.253, 0.8462], ["La", 0.9571, 0.2749, 0.7649], ["Ti", 0.5657, 0.4637, 0.7798], ["O", 0.1299, 0.9038, 0.6814], ["La", 0.9664, 0.6723, 0.7812], ["La", 0.3661, 0.8665, 0.9195], ["O", 0.0247, 0.0304, 0.6314], ["Ti", 0.1364, 0.8307, 0.7161], ["N", 0.4578, 0.6243, 0.6969], ["La", 0.2577, 0.3332, 0.7192], ["La", 0.0056, 0.1711, 0.8734], ["Ti", 0.6276, 0.949, 0.6441], ["La", 0.0615, 0.5536, 0.8962], ["O", 0.3748, 0.2877, 0.7587], ["N", 0.6535, 0.4907, 0.619], ["N", 0.9557, 0.7835, 0.7346], ["Ti", 0.9618, 0.8252, 0.8785], ["O", 0.0759, 0.7754, 0.9027], ["O", 0.6347, 0.2432, 0.6876], ["N", 0.0807, 0.4207, 0.8615], ["O", 0.2644, 0.6186, 0.9198], ["O", 0.7867, 0.1216, 0.6349], ["Ti", 0.1677, 0.188, 0.6503], ["La", 0.8392, 0.1873, 0.6902], ["La", 0.3672, 0.1884, 0.8665], ["O", 0.8112, 0.6764, 0.8651], ["O", 0.1752, 0.8288, 0.9586], ["La", 0.7788, 0.8232, 0.8199], ["O", 0.0572, 0.3786, 0.7172], ["N", 0.6799, 0.8156, 0.6332], ["Ti", 0.8167, 0.4905, 0.9453], ["N", 0.1868, 0.7537, 0.7572], ["O", 0.0053, 0.5793, 0.6288], ["N", 0.4154, 0.8482, 0.8709], ["O", 0.6374, 0.5063, 0.7429], ["O", 0.5052, 0.1487, 0.908], ["La", 0.7755, 0.4557, 0.6599], ["Ti", 0.5849, 0.8625, 0.8757], ["La", 0.326, 0.5045, 0.848], ["O", 0.7414, 0.1374, 0.739], ["O", 0.1664, 0.3823, 0.965], ["N", 0.76, 0.8423, 0.7208], ["La", 0.9071, 0.8913, 0.6716]]}, "definitions": "The barrier for holes is the channel's valence edge less the insulator's, and that for electrons is the insulator's conduction edge less the channel's. By our own rule, the glass's valence edge passes over one filled level for every 20 anions, which in oxides usually puts it 0.2 to 0.7 eV under the highest, and with nitrogen can put it further. Its conduction edge passes over up to as many empty levels that are spread over fewer than ten atoms.", "run_times": ["r²SCAN and HSE06 on the channel's crystal (4 atoms): 11 s on 16 vCPUs (Intel Xeon).", "melt, quench and vibrations of the glass with PET-MAD, 6 runs (101 atoms): 1,423 to 3,233 s each on 4 vCPUs (AMD EPYC).", "r²SCAN relaxation of the glass in the DFT code, 6 runs (101 atoms): 284 to 689 s each on 16 vCPUs (AMD EPYC, Intel Xeon).", "levels of the glass in the DFT code, once with HSE06 and twice with dielectric-dependent PBE0, 6 runs (101 atoms): 313 to 1,144 s each on 16 vCPUs (AMD EPYC, Intel Xeon).", "melt and quench of the insulator on the channel with PET-MAD, 10 runs (282 atoms): 1,027 to 2,028 s each on 16 vCPUs (AMD EPYC).", "r²SCAN relaxation of the stack in the DFT code, 10 runs (372 atoms): 540 to 810 s each on 16 vCPUs (AMD EPYC, Intel Xeon)."]}